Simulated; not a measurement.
{"formula": "Sr3Ni2", "space_group": "Cmmm", "property": "electric field gradients and quadrupole couplings", "method": {"name": "r²SCAN", "program": "our DFT code", "known_error": "In our tests on 74 crystals, none a known magnet or with a U, 83 quadrupole couplings lay typically 10% from the measured ones, but small ones can be far off, and in four salts with nearly degenerate d orbitals Fe's Mössbauer splittings were mostly 1.6 to 3 times too large."}, "notes": ["The gradients are for atoms at rest. Vzz is the tensor's principal value of largest size. A coupling is the size of eQVzz/h, for the isotope's tabulated quadrupole moment Q (Stone, IAEA, INDC(NDS)-0833, 2021). A site's number counts its element's sites in the structure's order.", "The gradient at Ni is less sure than the known error says. In our repeats of gradients over 0.3 × 10²¹ V/m² that passed our other checks, our DFT code's and VASP's sizes differed by over a quarter at 17 of 48 sites of Ni and 12 of 44 of Ir, against 4% of all others.", "The gradients are those of the magnetic state, whose order, uneven filling of the orbitals or slight distortion can give a site a gradient or an asymmetry that the structure's symmetry forbids. Where it makes a site's atoms differ, the largest is given. An NQR line leaves out the hyperfine field of that order, which would split it."], "caution": "Some of these results are doubtful; see the notes after them.", "structure": {"cell": {"a": 4.185, "b": 17.007, "c": 4.446}, "sites": [["Sr", "2a", 0, 0, 0], ["Sr", "4j", 0, 0.341, 0.5], ["Ni", "4i", 0, 0.2223, 0]], "relaxed_in": "r²SCAN", "starting_structure": "a calculated one from the Alexandria database"}, "values": {"sites": {"Sr1": {"Vzz_1e21_V_per_m2": 2.51, "asymmetry": 0.49, "isotope": "87Sr", "quadrupole_coupling_size_MHz": 18.5, "highest_NQR_line_MHz": 3.03}, "Sr2": {"Vzz_1e21_V_per_m2": -5.04, "asymmetry": 0.24, "isotope": "87Sr", "quadrupole_coupling_size_MHz": 37.2, "highest_NQR_line_MHz": 6.17}, "Ni": {"Vzz_1e21_V_per_m2": 2.39, "asymmetry": 0.74, "Vzz_axis": "along a", "isotope": "61Ni", "quadrupole_coupling_size_MHz": 9.36, "highest_NQR_line_MHz": 5.09}}}, "ground_state": {"method": "r²SCAN", "program": "our DFT code", "energy_above_hull_meV_per_atom": 88, "magnetic_order": "ferromagnetic", "kind_of_order_is_decided_in_this_method": false}, "notes_on_the_results": {"notes": ["By Löwdin's projections, Ni's d orbitals hold 8.93 electrons, and dxy + dx²−y² − (dxz + dyz)/2 − dz² is +0.19, with z along the axis of Vzz. These counts move charge from anions to cations, so they compare only between sites with like neighbours, and to about 0.03 electron. A positive imbalance makes Vzz more positive, but uneven p orbitals, which aren't counted, often outweigh it.", "At Sr1 and Sr2, a coarser mesh of k-points may change the gradient by up to a quarter, or by 0.04 × 10²¹ V/m² where it is small.", "The remaining notes are on the crystal's structure and ground state.", "The magnetic order is undecided, since the lowest states are too close to rank with confidence. DFT often gives a metal weak moments that the real one lacks, so this one's may not be real."]}, "run_times": {"this_property": ["Our DFT code, r²SCAN single point with electric field gradients, 2 runs (5 atoms, spin-polarised): 43 s (1,120 k-points) and 81 s (2,520 k-points) on 16 vCPUs (AMD EPYC).", "Our DFT code, r²SCAN single point (5 atoms, 576 k-points, spin-polarised): 2.9 min on 4 vCPUs (Intel Xeon).", "Together these used 45 vCPU-minutes."]}}